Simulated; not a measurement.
{"series": "Permittivity and gap: perovskite LaScO₃, as a (hkl) film at +2% biaxial strain", "what_changes": "the film's plane", "about": "These values are gathered from the members' own records, and the series may have further members that aren't given here. A pair of members is compared in the methods that have both. The methods disagree on it if two put it in opposite orders, each by more than any stated margin, and it's otherwise too close to tell if one is within that margin. Signs are counted likewise. A percentage is null where the mean size is within the margin. Agreement between methods doesn't show that they're right.", "quantities": [{"quantity": "1000 over the static permittivity normal to the film", "methods_and_checks": ["DFT in VASP at 0 K, in small ordered cells, from structures that the learned potential PET-MAD proposed. Each functional has its own relaxations. A ferroelectric cell's permittivity is that of one frozen domain. So a dopant or strain that makes it more polar can lower it here, and yet raise it at room temperature, by bringing the Curie point nearer. No such permittivity has a check against measurements. Of the checks against measurements that bear on such cells, r²SCAN+rVV10 passed 2 and missed 1, as the members' records say."], "members": [{"member": "(001)", "r²SCAN+rVV10": 35.2, "PBEsol": 34.0, "LDA": 35.7}, {"member": "(110)", "r²SCAN+rVV10": 32.2, "PBEsol": 30.5, "LDA": 31.8}, {"member": "(111)", "r²SCAN+rVV10": 32.3, "PBEsol": 30.0, "LDA": 32.1}], "agreement": {"margin": 0.5, "all methods": {"on_each_member's_sign": {"agree": 3, "disagree": 0}, "on_each_pair's_order": {"agree": 2, "disagree": 0, "too_close_to_tell": 1}}, "PBEsol against r²SCAN+rVV10": {"on_each_member's_sign": {"agree": 3, "disagree": 0}, "on_each_pair's_order": {"agree": 2, "disagree": 0, "too_close_to_tell": 1}, "mean_difference": -1.73, "mean_absolute_difference_as_percent_of_the_mean_size": 5.2, "mean_absolute_difference_in_changes_between_members_as_percent_of_their_mean_size": 36.7}, "LDA against r²SCAN+rVV10": {"on_each_member's_sign": {"agree": 3, "disagree": 0}, "on_each_pair's_order": {"agree": 2, "disagree": 0, "too_close_to_tell": 1}, "mean_difference": -0.0333, "mean_absolute_difference_as_percent_of_the_mean_size": 1.1, "mean_absolute_difference_in_changes_between_members_as_percent_of_their_mean_size": 30.0}}}, {"quantity": "1000 over the mean static permittivity", "methods_and_checks": ["DFT in VASP at 0 K, in small ordered cells, from structures that the learned potential PET-MAD proposed. Each functional has its own relaxations. A ferroelectric cell's permittivity is that of one frozen domain. So a dopant or strain that makes it more polar can lower it here, and yet raise it at room temperature, by bringing the Curie point nearer. No such permittivity has a check against measurements. Of the checks against measurements that bear on such cells, r²SCAN+rVV10 passed 2 and missed 1, as the members' records say."], "members": [{"member": "(001)", "r²SCAN+rVV10": 29.7, "PBEsol": 27.9, "LDA": 29.6}, {"member": "(110)", "r²SCAN+rVV10": 31.8, "PBEsol": 29.9, "LDA": 31.5}, {"member": "(111)", "r²SCAN+rVV10": 31.3, "PBEsol": 29.4, "LDA": 31.3}], "agreement": {"margin": 0.4, "all methods": {"on_each_member's_sign": {"agree": 3, "disagree": 0}, "on_each_pair's_order": {"agree": 2, "disagree": 0, "too_close_to_tell": 1}}, "PBEsol against r²SCAN+rVV10": {"on_each_member's_sign": {"agree": 3, "disagree": 0}, "on_each_pair's_order": {"agree": 3, "disagree": 0}, "mean_difference": -1.87, "mean_absolute_difference_as_percent_of_the_mean_size": 6.0, "mean_absolute_difference_in_changes_between_members_as_percent_of_their_mean_size": 4.8}, "LDA against r²SCAN+rVV10": {"on_each_member's_sign": {"agree": 3, "disagree": 0}, "on_each_pair's_order": {"agree": 2, "disagree": 0, "too_close_to_tell": 1}, "mean_difference": -0.133, "mean_absolute_difference_as_percent_of_the_mean_size": 0.4, "mean_absolute_difference_in_changes_between_members_as_percent_of_their_mean_size": 14.3}}}, {"quantity": "the permittivity between fields of ±1 MV/cm normal to the film", "methods_and_checks": ["DFT in VASP at 0 K, in small ordered cells, from structures that the learned potential PET-MAD proposed. Each functional has its own relaxations. For such cells it has no check against measurements."], "members": [{"member": "(001)", "r²SCAN+rVV10": 28.2, "PBEsol": 29.7, "LDA": 28.1}, {"member": "(110)", "r²SCAN+rVV10": 30.9, "PBEsol": 32.8, "LDA": 31.5}, {"member": "(111)", "r²SCAN+rVV10": 30.9, "PBEsol": 33.3, "LDA": 31.2}], "agreement": {"margin": 0.9, "all methods": {"on_each_member's_sign": {"agree": 3, "disagree": 0}, "on_each_pair's_order": {"agree": 2, "disagree": 0, "too_close_to_tell": 1}}, "PBEsol against r²SCAN+rVV10": {"on_each_member's_sign": {"agree": 3, "disagree": 0}, "on_each_pair's_order": {"agree": 2, "disagree": 0, "too_close_to_tell": 1}, "mean_difference": 1.93, "mean_absolute_difference_as_percent_of_the_mean_size": 6.4, "mean_absolute_difference_in_changes_between_members_as_percent_of_their_mean_size": 33.3}, "LDA against r²SCAN+rVV10": {"on_each_member's_sign": {"agree": 3, "disagree": 0}, "on_each_pair's_order": {"agree": 2, "disagree": 0, "too_close_to_tell": 1}, "mean_difference": 0.267, "mean_absolute_difference_as_percent_of_the_mean_size": 1.1, "mean_absolute_difference_in_changes_between_members_as_percent_of_their_mean_size": 25.9}}}, {"quantity": "the gap, in eV", "methods_and_checks": ["DFT in VASP at 0 K, in small ordered cells, from structures that the learned potential PET-MAD proposed. Each functional has its own relaxations, but for the hybrids and any G₀W₀, which are on the r²SCAN+rVV10 structures. Of the checks against measurements that bear on such cells, HSE06 passed 1 and missed none, as the members' records say."], "members": [{"member": "(001)", "r²SCAN+rVV10": 4.46, "PBEsol": 3.9, "LDA": 3.86, "HSE06": 5.82, "dielectric-dependent hybrid": 6.01}, {"member": "(110)", "r²SCAN+rVV10": 4.54, "PBEsol": 3.96, "LDA": 3.92, "HSE06": 5.93, "dielectric-dependent hybrid": 6.11}, {"member": "(111)", "r²SCAN+rVV10": 4.49, "PBEsol": 3.92, "LDA": 3.88, "HSE06": 5.86, "dielectric-dependent hybrid": 6.05}], "agreement": {"margin": 0.02, "all methods": {"on_each_member's_sign": {"agree": 3, "disagree": 0}, "on_each_pair's_order": {"agree": 2, "disagree": 0, "too_close_to_tell": 1}}, "PBEsol against r²SCAN+rVV10": {"on_each_member's_sign": {"agree": 3, "disagree": 0}, "on_each_pair's_order": {"agree": 2, "disagree": 0, "too_close_to_tell": 1}, "mean_difference": -0.57, "mean_absolute_difference_as_percent_of_the_mean_size": 12.7, "mean_absolute_difference_in_changes_between_members_as_percent_of_their_mean_size": 25.0}, "LDA against r²SCAN+rVV10": {"on_each_member's_sign": {"agree": 3, "disagree": 0}, "on_each_pair's_order": {"agree": 2, "disagree": 0, "too_close_to_tell": 1}, "mean_difference": -0.61, "mean_absolute_difference_as_percent_of_the_mean_size": 13.6, "mean_absolute_difference_in_changes_between_members_as_percent_of_their_mean_size": 25.0}, "HSE06 against r²SCAN+rVV10": {"on_each_member's_sign": {"agree": 3, "disagree": 0}, "on_each_pair's_order": {"agree": 3, "disagree": 0}, "mean_difference": 1.37, "mean_absolute_difference_as_percent_of_the_mean_size": 30.5, "mean_absolute_difference_in_changes_between_members_as_percent_of_their_mean_size": 37.5}, "dielectric-dependent hybrid against r²SCAN+rVV10": {"on_each_member's_sign": {"agree": 3, "disagree": 0}, "on_each_pair's_order": {"agree": 3, "disagree": 0}, "mean_difference": 1.56, "mean_absolute_difference_as_percent_of_the_mean_size": 34.7, "mean_absolute_difference_in_changes_between_members_as_percent_of_their_mean_size": 25.0}}}]}